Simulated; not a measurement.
{"formula": "AgSbF6", "space_group": "R-3", "property": "spin–orbit splittings at the band edges", "method": {"name": "r²SCAN with spin–orbit coupling", "program": "dft", "known_error": "In our tests on 11 semiconductors with no atom heavier than tellurium, r²SCAN's split-off energies were typically 5% under the measured ones (in Carrier and Wei, arXiv:cond-mat/0403409), while its gaps are usually too narrow, and its spin splittings have had only one test against measurement (Sakano et al., arXiv:1205.3005)."}, "notes": ["The bands, and so the gap, were made self-consistent with spin–orbit coupling, with no atom moved.", "The crystal has an inversion, which with time reversal keeps every level twofold, so no band's spins are split.", "The remaining notes are on the crystal's structure and ground state.", "r²SCAN puts Cu's and Ag's filled d levels too high, so such a compound's gap is typically 1 to 2 eV too narrow, and can close."], "values": {"r²SCAN_gap_without_the_coupling_eV": 2.33, "r²SCAN_gap_with_the_coupling_eV": 2.24, "valence_top_at": "Γ", "conduction_bottom_at": "Γ", "valence_spin_splitting_meV": 0, "valence_spin_splitting_coefficient_α_eV_Å": 0, "conduction_spin_splitting_meV": 0, "conduction_spin_splitting_coefficient_α_eV_Å": 0}, "structure": {"cell": {"a": 5.275, "c": 15.747}, "sites": [["Ag", "3a", 0, 0, 0], ["Sb", "3b", 0, 0, 0.5], ["F", "18f", -0.0118, 0.2867, 0.5701]], "relaxed_in": "r²SCAN", "starting_structure": "a calculated one from the Alexandria database"}, "ground_state": {"method": "r²SCAN", "program": "dft", "energy_above_hull_meV_per_atom": 0, "magnetic_order": "none"}, "notes_on_the_results": {"notes": ["Without the coupling, neither edge is a threefold level that lies clear of the other bands, so no split-off energy is given."]}, "run_times": {"this_property": ["r²SCAN+SOC single point with band energies (8 atoms, 81 k-points, with a search for the band edges over many further k-points): 8 s on 16 vCPUs (Intel Xeon)."]}}